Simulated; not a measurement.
{"formula": "NaCrNpO6", "space_group": "C2/c", "property": "magnetic ground state among collinear orders", "method": {"name": "r²SCAN", "program": "dft", "known_error": "On insulators without a U in our tests, it told rightly whether a magnet has a net moment or is an antiferromagnet in 124 of 135, missed measured ordered moments by 0.4 μB on average, and gave an order to 9 of 22 that really have none."}, "notes": ["The moments are spins alone, and a site's is that within a sphere whose radius is about 0.4 of its atom's shortest bond.", "A label such as O2 counts that element's sites, in the structure's order.", "The values with spin–orbit coupling rest on a further run, with no atom moved and the spins started along c. All the others leave it out."], "caution": "Some of these results are doubtful; see the notes after them.", "values": {"magnetic_order": "ferromagnetic", "kind_of_order_is_decided_in_this_method": false, "net_moment_μB_per_formula_unit": 2.0, "magnetisation_T": 0.2, "site_moments_μB": {"Cr": 1.49, "Np": 0.23, "O2": -0.05}, "with_spin_orbit": {"sizes_of_spin_moments_μB": {"Cr": 1.49, "Np": 0.18}, "net_spin_moment_μB_per_formula_unit": 1.95}, "without_it_on_the_same_k_points": {"sizes_of_spin_moments_μB": {"Cr": 1.49, "Np": 0.23}, "net_spin_moment_μB_per_formula_unit": 2.0}, "list_of_orders_from_another_structure_or_filling": [{"order": "parallel spins", "energy_meV_per_magnetic_atom": 0}, {"order": "spins opposed in all of the Cr–Cr pairs at 5.21 Å and none at 5.73 Å", "energy_meV_per_magnetic_atom": 0.8}, {"order": "spins opposed in none of the Cr–Cr pairs at 5.21 Å and all at 5.73 Å", "energy_meV_per_magnetic_atom": 1.0}, {"order": "spins opposed in all of the Cr–Cr pairs at 5.21 Å and all at 5.73 Å", "energy_meV_per_magnetic_atom": 1.5}]}, "structure": {"cell": {"a": 5.394, "b": 8.905, "c": 9.939, "beta": 91.13}, "sites": [["Na", "4a", 0, 0, 0], ["Cr", "4e", 0, 0.3167, 0.25], ["Np", "4e", 0, 0.6634, 0.25], ["O", "8f", 0.1302, 0.4953, 0.3539], ["O", "8f", 0.1611, 0.1908, 0.3583], ["O", "8f", 0.1886, 0.1839, 0.8504]], "relaxed_in": "r²SCAN", "starting_structure": "a calculated one from the Alexandria database"}, "ground_state": {"method": "r²SCAN", "program": "dft", "energy_above_hull_meV_per_atom": 150}, "notes_on_the_results": {"notes": ["By their coarse meshes of k-points, the list's energies can be several meV off.", "The runs in the list of orders had another structure, spin state or filling of the orbitals than the ground state, so their energies don't measure the coupling of its spins.", "The crystal's relaxation began in space group P-31c with 18 atoms in the primitive cell, and didn't keep that symmetry.", "The magnetic order is undecided, since the lowest states are too close to rank with confidence. One of them has opposed spins and no net moment, and the values are for another.", "This is the lowest state found from 20 collinear starts. The list's distances and energies, per Cr, are from rougher runs with fewer k-points, on one structure close to the final one. With the two compared states relaxed and with the full k-points, the best other state (spins opposed in half of the pairs at 5.21 Å and half at 5.73 Å) lies 0.6 meV per Cr higher. In the rougher runs, an opposed order at +1.5 meV per Cr has a gap in r²SCAN that is 0.22 eV wider than parallel spins'. The list leaves out further states, from +13.0 up.", "The starting structure's symmetry leaves electrons in a partly filled degenerate level, so strains that split it were tried too, and led to this state.", "Parallel spins gain 131 meV per Cr on leaving the crystal's symmetry, under which the electrons share a degenerate level's orbitals equally. That comes from filling some of those orbitals rather than others, together with the distortion, and mostly from the filling if the atoms hardly move.", "Without a U, the gap in r²SCAN of a compound with moments on an open d shell can be several times too narrow."]}}